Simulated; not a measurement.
{"formula": "La8IrAg2", "space_group": "C2/m", "property": "orbital make-up of the electronic states", "method": {"name": "r²SCAN, with Löwdin's projections of the states", "program": "our DFT code", "known_error": "In our tests on 61 crystals, our DFT code and VASP agreed within 0.05 eV on a centre and 1 point on a share nine times in ten, but another choice of orbitals often changes a share by 10 to 60% of itself, and typically moves a centre by 0.1 eV, or by 0.3 for an early metal's d and 0.7 for a metal's p."}, "notes": ["Our DFT code projects the states on free atoms' orbitals, made orthogonal by Löwdin's method, and our own script averages over energy, so counts and shares are approximate.", "A shell's centre is the mean energy of the middle 80% of its filled states, over all its element's atoms, and its marks are the means around their 10% and 90% points. Its count includes its share of the bonds, so a formally empty shell has one too.", "Energies are from the Fermi level, and states are counted down to −12 eV, or −17 for La 5d. A shell may have gaps between its marks, so its centre is a mean and needn't be a level. Weight in a distant band can pull a mark far out, and the centre too.", "Densities of states are of both spins, and are converged to about 5%, except beside narrow peaks and in dips. Those at the Fermi level are averaged over about 0.1 eV, so beside a steep edge they take in its tail.", "The rest of the states lies in shells that aren't named, such as most elements' outer s, or in no orbital, as between the atoms. Most metals' empty p shells aren't projected on, so their neighbours' counts and shares take in part of that weight.", "The d shell of La is wide enough to take in part of the neighbours' states, so its weight in the filled states and at the Fermi level can be too high.", "The f shell of La is empty in the free atom, so its count is mixed in from other states, and its weight in the filled states and at the Fermi level depends much on the projection.", "These states are calculated without spin–orbit coupling, which would split Ir 5d."], "caution": "The crystal's structure or ground state is in some doubt; see the notes after the results.", "structure": {"cell": {"a": 18.709, "b": 4.985, "c": 7.512, "beta": 92.65}, "sites": [["La", "4i", 0.0921, 0, 0.4689], ["La", "4i", 0.1469, 0, 0.9946], ["La", "4i", 0.2867, 0, 0.6679], ["La", "4i", 0.4883, 0, 0.2261], ["Ir", "2a", 0, 0, 0], ["Ag", "4i", 0.3153, 0, 0.2582]], "relaxed_in": "r²SCAN", "starting_structure": "a calculated one from the Alexandria database"}, "values": {"filled_shells": {"La 5d": {"electrons_per_atom": 2.3, "centre_eV": -1.28, "lower_mark_eV": -3.5, "upper_mark_eV": -0.2}, "La 4f": {"electrons_per_atom": 0.1, "centre_eV": -1.28, "lower_mark_eV": -3.7, "upper_mark_eV": -0.1}, "Ir 5d": {"electrons_per_atom": 7.9, "centre_eV": -2.85, "lower_mark_eV": -3.3, "upper_mark_eV": -2.2}, "Ag 4d": {"electrons_per_atom": 9.7, "centre_eV": -5.11, "lower_mark_eV": -5.2, "upper_mark_eV": -5.0}}, "states_at_the_fermi_level_per_eV_per_atom": 1.04, "mean_states_per_eV_per_atom_in_ranges_from_the_fermi_level": {"−1.5 to 0 eV": 1.03, "−0.3 to 0 eV": 1.09, "0 to 0.3 eV": 1.06, "0 to 1.5 eV": 1.43}, "shares_at_the_fermi_level_percent": {"La 5d": 74, "La 4f": 8, "Ir 5d": 2, "Ag 4d": 1, "the rest": 15}, "states_at_the_fermi_level_per_eV_per_atom_of_its_element": {"La 5d": 1.06, "La 4f": 0.11, "Ir 5d": 0.23, "Ag 4d": 0.06}}, "ground_state": {"method": "r²SCAN", "program": "our DFT code", "energy_above_hull_meV_per_atom": 44, "magnetic_order": "ferromagnetic", "kind_of_order_is_decided_in_this_method": false}, "notes_on_the_results": {"notes": ["Within 1.5 eV of the Fermi level the density of states, per eV and atom and averaged over about 0.1 eV, is highest (2.42) at the upper end of that range. Within 1.5 eV of the Fermi level it is lowest (0.85) at the lower end of that range.", "The remaining notes are on the crystal's structure and ground state.", "The magnetic order is undecided, since the lowest states are too close to rank with confidence. DFT often gives a metal weak moments that the real one lacks, so this one's may not be real."]}, "run_times": {"this_property": ["Our DFT code, r²SCAN single point with density of states, 3 runs (11 atoms, 1,764-point k-mesh for the density of states, spin-polarised): from 6.0 min to 11 min (both of those: 847 k-points) on 16 vCPUs (AMD EPYC), summing to 24 min."]}}